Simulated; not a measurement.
{"formula": "ScRuP", "space_group": "P-62m", "property": "orbital make-up of the electronic states", "method": {"name": "r²SCAN, with Löwdin's projections of the states", "program": "our DFT code", "known_error": "In our tests on 61 crystals, our DFT code and VASP agreed within 0.05 eV on a centre and 1 point on a share nine times in ten, but another choice of orbitals often changes a share by 10 to 60% of itself, and typically moves a centre by 0.1 eV, or by 0.3 for an early metal's d and 0.7 for a metal's p."}, "notes": ["Our DFT code projects the states on free atoms' orbitals, made orthogonal by Löwdin's method, and our own script averages over energy, so counts and shares are approximate.", "A shell's centre is the mean energy of the middle 80% of its filled states, over all its element's atoms, and its marks are the means around their 10% and 90% points. Its count includes its share of the bonds, so a formally empty shell has one too.", "Energies are from the Fermi level, and states are counted down to −12 eV, or −17 for Sc 3d and P 3p. A shell may have gaps between its marks, so its centre is a mean and needn't be a level. Weight in a distant band can pull a mark far out, and the centre too.", "Densities of states are of both spins, and are converged to about 5%, except beside narrow peaks and in dips. Those at the Fermi level are averaged over about 0.1 eV, so beside a steep edge they take in its tail.", "The rest of the states lies in shells that aren't named, such as most elements' outer s, or in no orbital, as between the atoms. Most metals' empty p shells aren't projected on, so their neighbours' counts and shares take in part of that weight.", "The d shell of Sc is wide enough to take in part of the neighbours' states, so its weight in the filled states and at the Fermi level can be too high."], "structure": {"cell": {"a": 6.54, "c": 3.618}, "sites": [["Sc", "3f", 0.4099, 0, 0], ["Ru", "3g", 0.7569, 0, 0.5], ["P", "1a", 0, 0, 0], ["P", "2d", "1/3", "2/3", 0.5]], "relaxed_in": "r²SCAN", "starting_structure": "a calculated one from the Materials Project"}, "values": {"filled_shells": {"Sc 3d": {"electrons_per_atom": 1.9, "centre_eV": -2.98, "lower_mark_eV": -7.7, "upper_mark_eV": -0.9}, "Ru 4d": {"electrons_per_atom": 7.4, "centre_eV": -2.82, "lower_mark_eV": -5.6, "upper_mark_eV": -1.0}, "P 3p": {"electrons_per_atom": 3.7, "centre_eV": -4.74, "lower_mark_eV": -6.5, "upper_mark_eV": -1.9}}, "states_at_the_fermi_level_per_eV_per_atom": 0.3, "mean_states_per_eV_per_atom_in_ranges_from_the_fermi_level": {"−1.5 to 0 eV": 0.47, "−0.3 to 0 eV": 0.29, "0 to 0.3 eV": 0.33, "0 to 1.5 eV": 0.52}, "shares_at_the_fermi_level_percent": {"Ru 4d": 43, "Sc 3d": 37, "P 3p": 10, "the rest": 10}, "states_at_the_fermi_level_per_eV_per_atom_of_its_element": {"Sc 3d": 0.33, "Ru 4d": 0.38, "P 3p": 0.085}}, "ground_state": {"method": "r²SCAN", "program": "our DFT code", "energy_above_hull_meV_per_atom": 0, "magnetic_order": "none"}, "notes_on_the_results": {"notes": ["Within 1.5 eV of the Fermi level the density of states, per eV and atom and averaged over about 0.1 eV, is highest (1.13) at the lower end of that range. Within 1.5 eV of the Fermi level it is lowest (0.26) at −0.75 eV."]}, "run_times": {"this_property": ["Our DFT code, r²SCAN single point with density of states (9 atoms, 490 k-points, 2,592-point k-mesh for the density of states): 11 s on 16 vCPUs (AMD EPYC)."]}}